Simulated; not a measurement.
{"title": "On CuCl₂(001), one Cu atom takes 2 OiPr in exchange for the surface's halide", "sort": "ligand exchange", "process": "A model of a step in thermal atomic layer etching. Materials and reagents are varied systematically, so this pair needn't be a known or workable etch.", "surface": "CuCl₂(001). The reacting atom is one of the top Cu atoms, chosen for its low coordination. It starts with 4 Cl as neighbours, of which no Cl is terminal.", "notation": "Each energy is that of its equation's right side less the left, so it's negative where energy is released. What isn't in square brackets is a gas. OiPr is isopropoxide.", "series": [{"series": "On chlorides, heavier halides and chlorinated surfaces, a metal atom takes 2 OiPr in exchange for the surface's halide", "what_changes": "the surface", "here": "CuCl₂(001)"}, {"series": "On CuCl₂(001), one Cu atom takes 2 of an anionic ligand in exchange for the surface's halide", "what_changes": "the ligand", "here": "OiPr"}, {"series": "On CuCl₂(001), one Cu atom takes one OiPr after another", "what_changes": "their number", "here": 2}, {"series": "On chlorides, heavier halides and chlorinated surfaces, a metal atom takes as many OiPr as its valence", "what_changes": "the surface", "here": "CuCl₂(001)"}], "method": {"slab": "The slab was cut from the crystal, at r²SCAN+rVV10's lattice, as a stoichiometric and nonpolar one whose ending the learned potential PET-MAD chose. Both its sides were relaxed in r²SCAN+rVV10 before its lowest atoms were held. Its ions start in high spin, all parallel. The searches for lower electronic states keep that order, and no Hubbard U is used. For this record DFT relaxed all but the 30 held atoms of the slab's 90 (Cu₃₀Cl₆₀), in a periodic cell of 13.04 by 13.04 Å at 101° (1.67 nm²) that is 27.5 Å high.", "dft": "Plane-wave PAW DFT in our DFT code, with a cutoff of 570 eV (around which the plane waves fade out), the Γ point alone, Gaussian smearing of 0.02 eV and a dipole correction. Each gas is one molecule in a box, at the same cutoff. Structures were converged on r²SCAN+rVV10's own forces, to 0.03 eV/Å unless a doubt says otherwise, by our optimiser, in which a learned potential only chooses the next point. Each energy is then a single point with a search for lower electronic states, magnetic ones included. The values in HSE06-D3(BJ), rev-vdW-DF2 and RPBE are such single points on r²SCAN+rVV10's structures, and not those methods' own minima or saddles. RPBE has no dispersion term, so can put a state that dispersion binds, as it does a large adsorbed molecule, far too high.", "search": "Each changed surface was searched with the potential PET-MAD-S 1.6, learned from r²SCAN without spin, with D3(BJ) added, in 144 to 480 relaxations from random starts, short hot dynamics, ligands placed anew and hops of anions. The lowest forms were then annealed and ranked again by a second learned potential, for further starts. Only forms in which every ligand is whole and bonded to the reacting atom, and no other metal atom has moved by over 1.6 Å, were counted. Those counts include a deeper search, from new starts and with more moves of anions, for the surface with 2 OiPr on its Cu atom and 2 Cl fewer and the surface without its Cu atom and 2 Cl. The vacancy was also searched without the limit on moves, which gained 0.1 eV at most. Molecules' shapes and spins were searched with the learned potential OrbMol-v2. DFT relaxed the lowest one or few of each, and its own lowest is given. A lower form may exist.", "crystal": "The bulk crystal is CuCl₂ in the space group C2/m, relaxed in r²SCAN+rVV10, with a 7×7×4 mesh of k-points. It starts as a ferromagnet, and its largest moment in μB ends at 0.7 in HSE06-D3(BJ), 0.5 in RPBE, 0.5 in rev-vdW-DF2 and 0.6 in r²SCAN+rVV10."}, "known_errors": ["This sort missed our check against the temperatures at which chlorosilanes and TiCl₄ begin to etch fluoride powders, which tests only an order. Over 17 cases, the energy of an atom's whole removal from one flat face in r²SCAN+rVV10 put 28 of 38 like pairs (74%) in the measured order, where the mark was 75% and chance gives 50%. Those cases rest on seven slabs, and no other ligand or sort of surface was tested.", "A search with twice the effort and another seed led DFT to a form of one of the changed surfaces over 0.1 eV lower in 11 of 46 repeated cases (by up to 1.33 eV). Those repeats were made without any deeper search. On halides, slabs with 1.5 to 2.1 times the atoms changed 12 cases' energies by 0.076 eV on average (2.1% of their mean size), and by at most 0.22. VASP, on the same structures and where it found the same total moments, changed 26 cases' energies by 0.035 eV on average (1.3% of their mean size), and by at most 0.18. A finer k-mesh changed 24 cases' energies by 0.007 eV on average (0.2% of their mean size), and by at most 0.08.", "With two or more ligands on the atom, one search alone can miss a far lower form. ", "Molecules and crystals passed our check of the changes between like cases, against measured or tabulated enthalpies, which include the vibrations that these energies lack. r²SCAN+rVV10's mean errors, with their shares of the enthalpies' mean size, were 0.17 eV (5%) for 19 sublimations of halides, 0.10 eV (9%) for 13 gaseous dimers and adducts, 0.31 eV (33%) for 9 gas reactions that each exchange two to four F for Cl (half of it from InF₃ alone) and 0.33 eV (35%) for 4 reactions that form gaseous acetylacetonates. In the first two groups its values mostly lie above the enthalpies. On r²SCAN+rVV10's structures the four shares were 4, 8, 50 and 52% in HSE06-D3(BJ); 11, 10, 39 and 46% in rev-vdW-DF2; 43, 42, 41 and 53% in RPBE; 4, 5, 35 and 24% in ωB97M-V.", "Energies are electronic ones, extrapolated to no smearing, with no zero-point, thermal or entropy terms and no spin–orbit coupling. They hold for this slab and coverage, and the slab's size wasn't varied for this case.", "These are differences between minima. No barrier was calculated, nor any decomposition of the ligands, and each gas is the one written molecule, though some would condense or form larger ones."], "values": [{"quantity": "energy to take up the last ligand from its acid", "definition": "[the surface with 1 OiPr on its Cu atom and 1 Cl fewer] + iPrOH → [the surface with 2 OiPr on its Cu atom and 2 Cl fewer] + HCl", "eV": {"r²SCAN+rVV10": 1.01, "HSE06-D3(BJ)": 1.06, "rev-vdW-DF2": 0.88, "RPBE": 1.47}, "agreement": "The 3 methods with dispersion agree on the sign, and span 0.18 eV, or 18% of r²SCAN+rVV10's value. RPBE, without dispersion, has the same sign as r²SCAN+rVV10."}, {"quantity": "energy for the atom to leave with its ligands", "definition": "[the surface with 2 OiPr on its Cu atom and 2 Cl fewer] → [the surface without its Cu atom and 2 Cl] + Cu(OiPr)₂", "eV": {"r²SCAN+rVV10": 3.18, "HSE06-D3(BJ)": 3.45, "rev-vdW-DF2": 2.47, "RPBE": 0.04}, "agreement": "The 3 methods with dispersion agree on the sign, and span 0.98 eV, or 31% of r²SCAN+rVV10's value. RPBE, without dispersion, has the same sign as r²SCAN+rVV10."}, {"quantity": "energy for the atom to leave as its plain halide", "definition": "[the starting surface] → [the surface without its Cu atom and 2 Cl] + CuCl₂", "eV": {"r²SCAN+rVV10": 3.57, "HSE06-D3(BJ)": 3.71, "rev-vdW-DF2": 2.79, "RPBE": 1.26}, "agreement": "The 3 methods with dispersion agree on the sign, and span 0.92 eV, or 26% of r²SCAN+rVV10's value. RPBE, without dispersion, has the same sign as r²SCAN+rVV10."}, {"quantity": "energy of the whole removal from this site", "definition": "[the starting surface] + 2 iPrOH → [the surface without its Cu atom and 2 Cl] + Cu(OiPr)₂ + 2 HCl", "eV": {"r²SCAN+rVV10": 4.81, "HSE06-D3(BJ)": 5.2, "rev-vdW-DF2": 3.94, "RPBE": 2.64}, "agreement": "The 3 methods with dispersion agree on the sign, and span 1.26 eV, or 26% of r²SCAN+rVV10's value. RPBE, without dispersion, has the same sign as r²SCAN+rVV10."}, {"quantity": "energy of the whole removal from the bulk crystal", "definition": "[one Cu atom's share of the bulk crystal] + 2 iPrOH → Cu(OiPr)₂ + 2 HCl", "eV": {"r²SCAN+rVV10": 3.26, "HSE06-D3(BJ)": 3.6, "rev-vdW-DF2": 2.71, "RPBE": 1.91}, "agreement": "The 3 methods with dispersion agree on the sign, and span 0.89 eV, or 27% of r²SCAN+rVV10's value. RPBE, without dispersion, has the same sign as r²SCAN+rVV10."}], "notes": ["In 5 of the slabs the program warned of a lower magnetic state than the order that is kept.", "In the search for the surface with 2 OiPr on its Cu atom and 2 Cl fewer, the learned potential met a form 1.54 eV below its own lowest, in which a ligand broke up or bonded to another atom than a metal's, and which DFT didn't calculate (DFT met a form 0.15 eV lower in which a ligand was no longer bonded to the reacting atom). That form was passed over, so the state may be metastable.", "In RPBE and rev-vdW-DF2 a slab has next to no gap where r²SCAN+rVV10 gives it one, so those values are less sure.", "HSE06-D3(BJ)'s values are less sure, since the program warned of the surface with 2 OiPr on its Cu atom and 2 Cl fewer and the surface without its Cu atom and 2 Cl (lower energy magnetic state).", "rev-vdW-DF2's values are less sure, since the program warned of the starting surface, the surface with 1 OiPr on its Cu atom and 1 Cl fewer, the surface with 2 OiPr on its Cu atom and 2 Cl fewer, the surface without its Cu atom and 2 Cl and CuCl₂ (lower energy magnetic state, changed order, unconfirmed state, fractionally occupied shell).", "RPBE's values are less sure, since the program warned of the starting surface, the surface with 1 OiPr on its Cu atom and 1 Cl fewer, the surface with 2 OiPr on its Cu atom and 2 Cl fewer, the surface without its Cu atom and 2 Cl and CuCl₂ (lower energy magnetic state, changed orbitals)."], "states": {"about": "All of these are r²SCAN+rVV10's, unless a key names another method. An atom's number is its place in the cell, and a bonded neighbour is any atom within about 1.3 times the sum of the covalent radii. Atoms' moments are Hirshfeld's. A slab's gap and edges are those of the whole thin slab at its k-points, surface states and underside included, so they aren't the material's own. Where a molecule has no bound empty level, its LUMO is a state of its box. The dipole is the whole cell's, and is positive where its positive end is on top. Numbers differ from state to state. Positions are those of the reacting atom, its ligands and their bonded neighbours, or of the atoms around a vacancy, with the vacuum along +z.", "each": [{"state": "the starting surface", "formula": "Cu₃₀Cl₆₀", "bonded_neighbours_Å": {"Cu22": "Cl46 2.28, Cl54 2.28, Cl73 2.28, Cl81 2.28"}, "bonds_that_tie_it_to_the_surface_Å": {"Cu22": [2.28, 2.28, 2.28, 2.28]}, "bader_charges_e": {"Cu22": 1.01}, "moments_muB": {"cell": 30.0, "Cu22": 0.58, "sizes on the other Cu": "0.58 to 0.58"}, "gap_eV": {"r²SCAN+rVV10": 0.87, "HSE06-D3(BJ)": 2.53}, "band_edges_from_the_vacuum_eV": {"r²SCAN+rVV10": {"highest_filled": -7.12, "lowest_empty": -6.25}, "HSE06-D3(BJ)": {"highest_filled": -7.99, "lowest_empty": -5.46}}, "dipole_e_Å": 0.0, "positions_Å": "Cu22 5.84 7.99 13.11; Cl46 7.50 8.77 11.75; Cl54 5.40 6.21 11.75; Cl73 6.27 9.77 14.47; Cl81 4.18 7.21 14.47"}, {"state": "the surface with 1 OiPr on its Cu atom and 1 Cl fewer", "formula": "Cu₃₀C₃H₇OCl₅₉", "other_starts_relaxed_by_dft_lie_higher_by_eV": [0.0, 0.0], "bonded_neighbours_Å": {"Cu22": "O90 1.96, Cl54 2.28, Cl73 2.29, Cl46 2.35"}, "bonds_that_tie_it_to_the_surface_Å": {"Cu22": [2.28, 2.29, 2.35]}, "ligands'_bonds_to_metal_atoms_Å": ["OiPr: O90–Cu22 1.96, O90–Cu25 1.95"], "rise_from_its_starting_place_Å": 0.24, "bader_charges_e": {"Cu22": 1.06, "O90": -1.08, "sum over the ligands": -0.49}, "moments_muB": {"cell": 30.0, "Cu22": 0.6, "O90": 0.21, "sizes on the other Cu": "0.57 to 0.60"}, "gap_eV": {"r²SCAN+rVV10": 0.8, "HSE06-D3(BJ)": 2.5}, "dipole_e_Å": 0.33}, {"state": "the surface with 2 OiPr on its Cu atom and 2 Cl fewer", "formula": "Cu₃₀C₆H₁₄O₂Cl₅₈", "other_starts_relaxed_by_dft_lie_higher_by_eV": [0.05], "bonded_neighbours_Å": {"Cu22": "O100 1.98, O89 2.02, Cl46 2.33, Cl54 2.33"}, "bonds_that_tie_it_to_the_surface_Å": {"Cu22": [2.33, 2.33]}, "ligands'_bonds_to_metal_atoms_Å": ["OiPr: O89–Cu22 2.02, O89–Cu25 1.96", "OiPr: O100–Cu18 1.97, O100–Cu22 1.98"], "rise_from_its_starting_place_Å": 0.41, "bader_charges_e": {"Cu22": 1.11, "O89": -1.1, "O100": -1.09, "sum over the ligands": -1.04}, "moments_muB": {"cell": 30.0, "Cu22": 0.62, "O89": 0.19, "O100": 0.2, "sizes on the other Cu": "0.57 to 0.60"}, "gap_eV": {"r²SCAN+rVV10": 0.7, "HSE06-D3(BJ)": 2.42}, "band_edges_from_the_vacuum_eV": {"r²SCAN+rVV10": {"highest_filled": -6.35, "lowest_empty": -5.65}, "HSE06-D3(BJ)": {"highest_filled": -7.32, "lowest_empty": -4.9}}, "dipole_e_Å": 0.6, "positions_Å": "Cu18 7.81 10.46 13.38; Cu22 5.87 7.97 13.52; Cu25 3.85 5.54 13.35; Cl46 7.42 8.75 11.97; Cl54 5.43 6.30 11.95; O89 4.41 7.00 14.53; C90 4.21 6.71 15.94; C91 3.35 7.79 16.59; C92 5.48 6.39 16.72; H93 3.62 5.79 15.97; H94 3.80 8.78 16.53; H95 2.38 7.84 16.10; H96 3.19 7.54 17.64; H97 5.98 5.52 16.30; H98 5.20 6.16 17.75; H99 6.20 7.21 16.75; O100 6.35 9.66 14.44; C101 6.30 9.68 15.89; C102 7.64 9.38 16.54; C103 5.69 10.95 16.43; H104 5.62 8.86 16.13; H105 8.36 10.17 16.36; H106 7.49 9.30 17.62; H107 8.06 8.44 16.20; H108 4.69 11.11 16.04; H109 5.62 10.86 17.52; H110 6.31 11.82 16.21"}, {"state": "iPrOH", "formula": "C₃H₈O", "bonded_neighbours_Å": {"H1": "O2 0.96"}, "bader_charges_e": {"H1": 0.55, "O2": -1.11}}, {"state": "HCl", "formula": "HCl", "bonded_neighbours_Å": {"H1": "Cl2 1.28"}, "bader_charges_e": {"H1": 0.29, "Cl2": -0.29}}, {"state": "the surface without its Cu atom and 2 Cl", "formula": "Cu₂₉Cl₅₈", "other_starts_relaxed_by_dft_lie_higher_by_eV": [0.18, 0.59], "bonded_neighbours_Å": {"Cl53": "Cu24 2.13, Cu10 2.65", "Cl45": "Cu18 2.13, Cu6 2.65", "Cu24": "Cl53 2.13, Cl84 2.23, Cl61 2.26, Cl81 2.55", "Cu18": "Cl45 2.13, Cl69 2.23, Cl39 2.26, Cl70 2.55", "Cu10": "Cl54 2.27, Cl51 2.28, Cl62 2.29, Cl59 2.32, Cl53 2.65", "Cu6": "Cl54 2.27, Cl51 2.28, Cl46 2.29, Cl43 2.32, Cl45 2.65"}, "moments_muB": {"cell": 29.0, "sizes on the other Cu": "0.57 to 0.59"}, "gap_eV": {"r²SCAN+rVV10": 0.5, "HSE06-D3(BJ)": 2.05}, "dipole_e_Å": 0.07, "positions_Å": "Cu6 9.26 7.32 13.03; Cu10 7.19 4.78 13.03; Cu18 7.91 10.75 12.78; Cu24 3.55 5.42 12.78; Cl45 7.45 8.87 11.88; Cl53 5.30 6.25 11.88"}, {"state": "Cu(OiPr)₂", "formula": "CuC₆H₁₄O₂", "other_starts_relaxed_by_dft_lie_higher_by_eV": [0.09], "bonded_neighbours_Å": {"Cu1": "O2 1.73, O13 1.73"}, "bader_charges_e": {"Cu1": 0.9, "O2": -1.05, "O13": -1.05}, "moments_muB": {"molecule": 1.0, "Cu1": 0.41, "O2": 0.25, "O13": 0.25}, "homo_lumo_gap_eV": {"r²SCAN+rVV10": 1.38, "HSE06-D3(BJ)": 2.78}, "positions_Å": "Cu1 10.30 7.73 9.32; O2 11.95 7.28 9.60; C3 12.99 7.25 8.66; C4 13.88 8.47 8.88; C5 12.49 7.17 7.22; H6 13.59 6.35 8.88; H7 14.21 8.52 9.91; H8 13.31 9.38 8.66; H9 14.75 8.44 8.23; H10 11.94 8.08 6.97; H11 11.83 6.31 7.10; H12 13.33 7.07 6.52; O13 8.62 8.16 9.28; C14 7.86 8.51 8.15; C15 6.89 7.37 7.85; C16 8.71 8.86 6.94; H17 7.27 9.39 8.44; H18 6.30 7.13 8.73; H19 7.46 6.48 7.55; H20 6.22 7.64 7.04; H21 9.28 7.99 6.62; H22 9.41 9.66 7.19; H23 8.09 9.20 6.11"}, {"state": "CuCl₂", "formula": "CuCl₂", "bonded_neighbours_Å": {"Cu1": "Cl2 2.03, Cl3 2.03"}, "bader_charges_e": {"Cu1": 0.87, "Cl3": -0.43}, "moments_muB": {"molecule": 1.0, "Cu1": 0.49, "Cl2": 0.26, "Cl3": 0.26}}]}, "run_times": ["r²SCAN+rVV10 relaxation in our DFT code, with the learned potential PET-MAD choosing the steps, 14 runs (87 to 110 atoms): 189 to 903 s each on 16 vCPUs (AMD EPYC, Intel Xeon).", "r²SCAN+rVV10 single point in our DFT code, with a search for lower electronic states, 14 runs (87 to 110 atoms): 120 to 333 s each on 16 vCPUs (AMD EPYC, AMD EPYC 9755, Intel Xeon, Intel Xeon 6975P-C).", "search for low forms with the learned potential PET-MAD and D3(BJ), 7 runs (87 to 110 atoms): 1,104 to 2,470 s each on 16 vCPUs (AMD EPYC).", "search for low forms with the learned potential PET-MAD and D3(BJ) (90 atoms): 885 s on 32 vCPUs (Intel Xeon).", "rev-vdW-DF2 single point in our DFT code, with a search for lower electronic states, 5 runs (87 to 110 atoms): 92 to 381 s each on 16 vCPUs (AMD EPYC, AMD EPYC 9755).", "RPBE single point in our DFT code, with a search for lower electronic states, 5 runs (87 to 110 atoms): 75 to 367 s each on 16 vCPUs (AMD EPYC, Intel Xeon, Intel Xeon 6975P-C).", "HSE06-D3(BJ) single point in our DFT code, with a search for lower electronic states, 3 runs (87 to 90 atoms): 19 to 24 s each on one H200.", "anneals by molecular dynamics, and relaxations with a learned potential, and not DFT, 4 runs (87 to 110 atoms): 57 to 106 s each on one shared H100.", "HSE06-D3(BJ) single point in our DFT code, with a search for lower electronic states (100 atoms): 1,996 s on 16 vCPUs (Intel Xeon Platinum 8124M).", "HSE06-D3(BJ) single point in our DFT code, with a search for lower electronic states (110 atoms): 24 s on one H100.", "search for a molecule's low forms with the learned potential OrbMol-v2, 4 runs (2 to 23 atoms): 9 to 96 s each on 8 vCPUs (AMD EPYC, Intel Xeon).", "r²SCAN+rVV10 relaxation of a molecule in our DFT code, with the learned potential OrbMol-v2 choosing the steps, 5 runs (2 to 23 atoms): 13 to 224 s each on 16 vCPUs (AMD EPYC).", "r²SCAN+rVV10 single point of a molecule in our DFT code, with a search for lower electronic states, 3 runs (2 to 12 atoms): 37 to 78 s each on 8 vCPUs (AMD EPYC).", "rev-vdW-DF2 single point of a molecule in our DFT code, with a search for lower electronic states, 3 runs (2 to 12 atoms): 21 to 66 s each on 8 vCPUs (AMD EPYC).", "RPBE single point of a molecule in our DFT code, with a search for lower electronic states, 3 runs (2 to 12 atoms): 9 to 74 s each on 8 vCPUs (AMD EPYC).", "HSE06-D3(BJ) single point of a molecule in our DFT code, with a search for lower electronic states, 2 runs (2 to 12 atoms): 17 to 32 s each on 8 vCPUs (AMD EPYC).", "a run of our DFT code that needed more memory (12 atoms): 41 s on 8 vCPUs (AMD EPYC).", "ωB97M-V single point of a molecule in our DFT code, with a search for lower electronic states, 2 runs (3 to 12 atoms): 16 to 19 s each on one H200.", "ωB97M-V single point of a molecule in our DFT code, with a search for lower electronic states (2 atoms): 60 s on 8 vCPUs (AMD EPYC).", "r²SCAN+rVV10 single point of a molecule in our DFT code, with a search for lower electronic states, 2 runs (23 atoms): 126 to 203 s each on 16 vCPUs (AMD EPYC 9755).", "rev-vdW-DF2 single point of a molecule in our DFT code, with a search for lower electronic states (23 atoms): 87 s on 16 vCPUs (AMD EPYC 9755).", "RPBE single point of a molecule in our DFT code, with a search for lower electronic states (23 atoms): 39 s on 16 vCPUs (Intel Xeon 6975P-C).", "HSE06-D3(BJ) single point of a molecule in our DFT code, with a search for lower electronic states (23 atoms): 230 s on 16 vCPUs (Intel Xeon).", "ωB97M-V single point of a molecule in our DFT code, with a search for lower electronic states (23 atoms): 236 s on 16 vCPUs (AMD EPYC).", "HSE06-D3(BJ) single point of a molecule in our DFT code, with a search for lower electronic states (3 atoms): 17 s on one H200.", "r²SCAN+rVV10 single point of the bulk crystal in our DFT code, with a search for lower electronic states (3 atoms): 8 s on 16 vCPUs (AMD EPYC).", "rev-vdW-DF2 single point of the bulk crystal in our DFT code, with a search for lower electronic states (3 atoms): 7 s on 16 vCPUs (AMD EPYC).", "RPBE single point of the bulk crystal in our DFT code, with a search for lower electronic states (3 atoms): 7 s on 16 vCPUs (AMD EPYC).", "HSE06-D3(BJ) single point of the bulk crystal in our DFT code, with a search for lower electronic states (3 atoms): 12 s on one H100."]}